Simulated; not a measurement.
{"formula": "FeCu4", "space_group": "R-3m", "property": "relaxed structure and formation energy", "method": {"name": "r²SCAN", "program": "dft", "known_error": "On magnetic metals in our tests, it missed measured formation enthalpies by 0.08 eV per atom and volumes by 2% on average. Its competing phases and elements may have used any of our builds. Put on one zero, their energies agreed within 0.13 meV per atom in nine of ten, but about one magnetic run in fifty ended in another state."}, "notes": ["A learned potential took the relaxation's first steps, and DFT finished it. No distortion of lower symmetry was looked for, except any that an order of spins or orbitals brings, so the crystal may be unstable against one.", "The hull is built from a list of measured and predicted phases of these elements, in the same method. Most of those were relaxed by a learned potential and then loosely by DFT, which in a few left the potential's cell as it was.", "In our tests the cohesive energies of 22 transition metals missed by 0.4 eV per atom on average, and a compound carries its elements' errors in proportion.", "The states at the Fermi level are averaged over about 0.1 eV.", "A label such as Cu1 counts that element's sites, in the structure's order.", "The formation energy is relative to ferromagnetic bcc Fe and fcc Cu.", "Our list of phases has no other structure of this formula, so none was compared.", "The relaxed crystal is itself among the listed phases, one from the Materials Project.", "r²SCAN puts the magnetic metals Cr, Fe and Co too low in energy beside many of their compounds, so one that has been made can seem unstable, most of all where that element is among its competing phases. In our tests, the formation energies of CoSb, Co₂P, Zr₂Co, HfCo₂, FeGe, FeSi and Cr₃Si lay about 0.1 to 0.2 eV per atom above measured ones, but those of Pt's alloys with Cr or Fe (CrPt₃, FePt, FePt₃ and Fe₃Pt) lay about as far below.", "r²SCAN can give a metal moments that are too large, or that the real one lacks, and can choose the wrong order."], "caution": "Some of these results are doubtful; see the notes after them.", "values": {"formation_energy_eV_per_atom": 0.07, "energy_above_hull_meV_per_atom": 70, "cohesive_energy_eV_per_atom": 3.98, "band_gap_eV": 0.0, "states_at_fermi_level_per_eV_per_atom": 0.44, "unenhanced_sommerfeld_coefficient_mJ_per_K2_per_mol_of_atoms": 1.04, "density_g_per_cm3": 8.88, "volume_Å3_per_atom": 11.59, "magnetic_order": "antiferromagnetic", "kind_of_order_is_decided_in_this_method": false, "net_moment_μB_per_formula_unit": 0.0, "dimensions_of_bonding": 3, "is_polar": false, "nearest_neighbours_Å": {"Cu–Cu": 2.53, "Fe–Fe": 2.53}, "neighbours": {"Fe": "6 Fe at 2.53 Å and 6 Cu at 2.57 Å [cuboctahedron]", "Cu1": "12 Cu at 2.53 Å [cuboctahedron]", "Cu2": "9 Cu at 2.53 Å and 3 Fe at 2.57 Å [cuboctahedron]"}, "lowest_mixture_of_other_formulas": [{"formula": "Cu", "share_of_atoms": 0.8}, {"formula": "Fe", "share_of_atoms": 0.2}], "energy_above_that_mixture_meV_per_atom": 70}, "measured": ["Measured on Fe0.2Cu0.8 (alloy, fcc, Fm-3m): saturation moment per atom 0.61 μB (nanostructure, per Fe atom, extrapolated to 0 K, nanocrystalline metastable alloy, magnetization)."], "structure": {"cell": {"a": 2.533, "c": 31.297}, "sites": [["Fe", "3a", 0, 0, 0], ["Cu", "6c", 0, 0, 0.1996], ["Cu", "6c", 0, 0, 0.401]], "relaxed_in": "r²SCAN", "before_relaxation": {"source": "a calculated one from the Materials Project", "space_group": "R-3m", "cell": {"a": 2.55, "c": 31.47}, "sites": [["Fe", "3a", 0, 0, 0], ["Cu", "6c", 0, 0, 0.2], ["Cu", "6c", 0, 0, 0.4002]]}}, "notes_on_the_results": {"notes": ["The magnetic order is undecided, since the lowest states are too close to rank with confidence."]}, "run_times": {"relaxation_and_ground_state": ["The learned potential PET-OMat, first guess at the structure, which DFT may not use (5 atoms): 14 s on 4 vCPUs (AMD EPYC).", "r²SCAN single point, 9 runs: from 5 s (5 atoms, 196 k-points, spin-polarised) to 23 s (5 atoms, 1,600 k-points, spin-polarised) on 4 vCPUs, summing to 1.9 min.", "r²SCAN single point, 7 runs (spin-polarised): from 11 s (10 atoms, 800 k-points) to 43 s (20 atoms, 400 k-points, light settings) on 16 vCPUs (AMD EPYC), summing to 3.0 min.", "r²SCAN relaxation, 5 runs (spin-polarised): from 10 s (5 atoms, 675 k-points, 4 steps) to 28 s (10 atoms, 792 k-points, 4 steps) on 16 vCPUs (AMD EPYC), summing to 86 s.", "r²SCAN single point with band energies (10 atoms, 800 k-points, bands at 228 k-points, spin-polarised): 28 s on 16 vCPUs (AMD EPYC).", "Together these used 88 vCPU-minutes."]}}